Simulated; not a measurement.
{"formula": "ScAl3N4", "space_group": "Cm", "property": "Seebeck coefficient against doping and temperature", "of": {"carriers": "electrons"}, "method": {"name": "Boltzmann equation at a constant relaxation time, on r²SCAN's bands with spin–orbit coupling", "program": "The DFT code and BoltzTraP2 26.3.1"}, "notes": ["BoltzTraP2 interpolated the bands from 371 k-points that symmetry leaves distinct, and misses further points near the edges by about 1 meV.", "Each mass is that of one parabolic band with as many electrons and the same conductivity or Seebeck coefficient.", "The values without an axis are for grains of all orientations side by side. In so low a symmetry the axes are the conductivity's principal ones, which are found anew at each doping and temperature.", "While one sign of carrier conducts, the coefficient depends on how the relaxation time changes with energy, and not on its length. The second set of values has scattering in proportion to the density of states, which in doped crystals missed measurements by more, nearly always falling short, and sometimes had the wrong sign.", "Doping only moves the Fermi level in the static crystal's bands, which is crude at 10²¹ per cm³. Phonon drag and polarons are left out, and whether the crystal can be so doped or so heated isn't calculated.", "The remaining notes are on the crystal's structure and ground state.", "The gap in r²SCAN is typically 20 to 30% too narrow, by our tests."], "caution": "Some of these results are doubtful; see the notes after them.", "structure": {"cell": {"a": 11.564, "b": 3.205, "c": 5.596, "beta": 118.94}, "sites": [["Sc", "2a", 0, 0, 0], ["Al", "2a", 0.2402, 0, 0.8994], ["Al", "2a", 0.4946, 0, 0.4882], ["Al", "2a", 0.7479, 0, 0.4151], ["N", "2a", 0.052, 0, 0.6956], ["N", "2a", 0.3007, 0, 0.2941], ["N", "2a", 0.5628, 0, 0.2479], ["N", "2a", 0.7946, 0, 0.7943]], "relaxed_in": "r²SCAN", "starting_structure": "an ordered model of a disordered alloy, made by putting other elements into a structure from the Materials Project or the Crystallography Open Database and relaxing it with the learned potential PET-OMat"}, "values": {"net_doping_per_cm3": [1e+18, 1e+19, 1e+20, 1e+21], "seebeck_coefficient_microvolt_per_K": {"300 K": [-357, -176, -105, -75], "600 K": [-541, -353, -217, -126], "900 K": [-681, -486, -306, -164]}, "seebeck_coefficient_with_scattering_by_density_of_states_microvolt_per_K": {"300 K": [-300, -122, 30, -1], "600 K": [-413, -220, -50, 38], "900 K": [-512, -315, -128, 14]}, "seebeck_coefficient_by_axis_microvolt_per_K": {"best conducting": {"300 K": [-360, -180, -121, -78], "600 K": [-562, -374, -237, -136], "900 K": [-703, -507, -326, -176]}, "second": {"300 K": [-356, -174, -99, -77], "600 K": [-535, -347, -213, -124], "900 K": [-676, -481, -302, -160]}, "third": {"300 K": [-354, -172, -87, -63], "600 K": [-519, -329, -187, -105], "900 K": [-646, -450, -272, -139]}}, "conductivity_over_relaxation_time_1e18_per_ohm_m_s": {"300 K": [0.082, 0.8, 5.6, 29], "600 K": [0.054, 0.52, 4.1, 26], "900 K": [0.032, 0.32, 2.9, 21]}, "conductivity_over_relaxation_time_by_axis_1e18_per_ohm_m_s": {"best conducting": {"300 K": [0.09, 0.88, 6.7, 41], "600 K": [0.064, 0.62, 5.3, 37], "900 K": [0.043, 0.42, 4.0, 31]}, "second": {"300 K": [0.088, 0.86, 5.8, 30], "600 K": [0.056, 0.54, 4.2, 26], "900 K": [0.033, 0.33, 3.0, 22]}, "third": {"300 K": [0.068, 0.66, 4.2, 16], "600 K": [0.041, 0.39, 2.9, 14], "900 K": [0.021, 0.21, 1.9, 11]}}, "fermi_level_above_the_conduction_band_bottom_eV": {"300 K": [-0.04, 0.04, 0.16, 0.29], "600 K": [-0.17, -0.04, 0.09, 0.26], "900 K": [-0.36, -0.18, 0.0, 0.21]}, "conductivity_mass_in_electron_masses": {"300 K": [0.34, 0.35, 0.51, 0.96], "600 K": [0.52, 0.54, 0.68, 1.1], "900 K": [0.87, 0.88, 0.96, 1.3]}, "seebeck_mass_in_electron_masses": {"300 K": [0.34, 0.36, 0.82, 2.6], "600 K": [0.73, 0.78, 1.2, 2.4], "900 K": [1.4, 1.5, 1.7, 2.3]}, "highest_power_factor_over_relaxation_time_1e10_W_per_m_K2_s": {"300 K": 16, "600 K": 41, "900 K": 58}, "doping_at_that_power_factor_per_cm3": {"300 K": 9e+20, "600 K": 1e+21, "900 K": 1e+21}, "seebeck_coefficient_at_that_power_factor_microvolt_per_K": {"300 K": -78, "600 K": -126, "900 K": -164}, "with_a_coefficient_of_at_least_100_microvolt_per_K": {"highest_power_factor_over_relaxation_time_1e10_W_per_m_K2_s": {"300 K": 14}, "doping_at_that_power_factor_per_cm3": {"300 K": 4e+20}, "seebeck_coefficient_at_that_power_factor_microvolt_per_K": {"300 K": -100}}, "gap_of_these_bands_eV": 4.26}, "ground_state": {"method": "r²SCAN", "program": "dft", "energy_above_hull_meV_per_atom": 157, "magnetic_order": "none"}, "notes_on_the_results": {"notes": ["The bands have a gap of 4.26 eV, against a gap of 4.26 eV without spin–orbit coupling.", "Within 0.3 eV of their bottom, the conduction bands have minima at Γ (one valley), at a point near k = (0.99, 0.32, −0.5) (2 valleys, 0.18 eV higher) and at a point near k = (1, 0.32, 0) (2 valleys, 0.22 eV higher). Here k is in the reciprocal axes of the conventional cell. Valleys with a barrier of under 15 meV between them count as one.", "The highest power factor is sought among the dopings of 10¹⁷ to 10²¹ per cm³ that give the coefficient the carriers' own sign, and leave the Fermi level within 0.5 eV of the gap. At 600 and 900 K it is still rising at one of those limits. At 300 K its coefficient is under 100 μV/K in size, so the carriers' own conduction of heat would leave a poor thermoelectric."], "on_the_method": {"known_error": "In our only tests with gaps over 1 eV in r²SCAN, on three oxides and TiCoSb, whose gaps reach 2.2 eV, it fell short of all 14 measured coefficients, typically by a third."}}, "run_times": {"this_property": ["r²SCAN+SOC single point with band energies, 3 runs (8 atoms, 96 k-points): from 9 s (bands at 226 k-points) to 12 s (bands at 137 k-points) on 16 vCPUs (AMD EPYC), summing to 31 s.", "BoltzTraP2, band interpolation and Boltzmann transport (8 atoms, 20 bands, 371 irreducible k-points): 24 s on 4 vCPUs (AMD EPYC).", "BoltzTraP2, band interpolation and search for valleys (8 atoms, 20 bands, 371 irreducible k-points): 10 s on 4 vCPUs (AMD EPYC).", "Together these used 11 vCPU-minutes."]}}